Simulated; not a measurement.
{"formula": "Nb3Ge", "space_group": "Pm-3n", "property": "magnetic moments under pressure", "method": {"name": "r²SCAN, from cells of slightly less and more volume with the shape and atoms relaxed, at 0 K", "program": "dft", "known_error": "In our tests of r²SCAN on three strongly magnetic metals, the net moment's fall with pressure was within 12% of the measured one in two of them, but three times too small in YFe₂, and in 29 crystals whose d ln m/d ln V was 1 or more, another meta-GGA found no magnetic order in half, and typically differed by a factor of two in the rest."}, "notes": ["The remaining notes are on the crystal's structure and ground state.", "A real form can lie above another if it is made at high pressure or temperature. DFT can also misrank two forms, as r²SCAN puts rutile above anatase, and hcp Co above bcc."], "caution": "Some of these results are doubtful; see the notes after them.", "structure": {"cell": {"a": 5.147}, "sites": [["Nb", "6c", 0.25, 0, 0.5], ["Ge", "2a", 0, 0, 0]], "relaxed_in": "r²SCAN", "starting_structure": "a calculated one from the Materials Project"}, "values": {"log_moment_slope_with_log_volume": null, "hydrostatic_bulk_modulus_GPa": 181}, "ground_state": {"method": "r²SCAN", "program": "dft", "energy_above_hull_meV_per_atom": 50, "magnetic_order": "ferromagnetic", "kind_of_order_is_decided_in_this_method": false}, "notes_on_the_results": {"notes": ["With 2% less and more volume (steps of 0.02 in ln V), and the shape and atoms relaxed, in the same magnetic order, the pressure changes by +3.77 and −3.48 GPa, which is a bulk modulus of 181 GPa.", "The integral of the spin density's size, which is 0.13 μB per atom, changes by −2.12% when squeezed and by −0.06% when stretched. Those make no single slope, as where the spin state changes. The squeezed side alone gives a d ln m/d ln V of 1.06 and the stretched side −0.03, and neither counts as a result.", "Its elastic constants didn't settle whether the structure is mechanically stable, and these results are for it with its symmetry kept.", "The remaining notes are on the crystal's structure and ground state.", "Another structure of this formula, one from the Materials Project in space group P4_2/n, lies 42 meV per atom below the crystal.", "The magnetic order is undecided, since the lowest states are too close to rank with confidence. DFT often gives a metal weak moments that the real one lacks, so this one's may not be real."]}, "run_times": {"this_property": ["r²SCAN relaxation in a fixed cell, 3 runs (8 atoms, 686 k-points, spin-polarised, 1 step): 21 to 26 s each on 16 vCPUs, summing to 68 s."]}}